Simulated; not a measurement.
{"step": "TiNI* → TiN* + I*", "face": "TiN(100)", "about": "Part of a network of reactions for the thermal atomic layer deposition of TiN on itself. The slab was cut from the crystal at rev-vdW-DF2's lattice (a = 4.230 Å), and is 6.4 Å thick, with its lowest 50% of atoms held and N and Ti outermost. In rev-vdW-DF2 it had the lowest surface energy of 6 endings with the film's own formula, of 6 low-index faces that aren't polar, each in its smallest cell. In rev-vdW-DF2's tests of this slab with Cl, CO and an adatom, a finer k-mesh than the energies' moved an energy of adsorption by up to 0.03 eV (1.4%), a wider cell (where the site was the same) by 0.010 eV (0.5%), and more held layers by 0.12 eV (6.2%), where the percentages are of those energies' mean size. Its low work function can bring the program's warning of density in the vacuum, but 7.5 Å more vacuum moved the energies of NH₃, NH₂ and Br by under 0.001 eV (0.1% of their binding). Vibrations are taken on a rigid slab, so by the reduced mass the stretch of a bond to one of its N, other than H's, can be a quarter or more too low.", "method": "Plane-wave PAW DFT in our DFT code. rev-vdW-DF2 made the structures and vibrations, from starts that learned potentials proposed, and r²SCAN+rVV10, optB88-vdW and RPBE are single points on those structures. optB88-vdW is close kin to rev-vdW-DF2, so their agreement shows little, and RPBE has no dispersion, so it binds large fragments too weakly. A star marks what is adsorbed. Each fragment is alone in its cell on a clean face, where a film that grows is crowded and rough. Energies are electronic, with no zero-point energy unless they say so. The slab is Ti48N48, with its lowest 48 atoms held, in a cell of 1.07 nm² by 22.5 Å, with a dipole correction. Its k-mesh is 2×2 shifted for structures and 3×3 for energies, which are extrapolated from a Gaussian smearing of 0.2 eV. Each energy had a search for lower electronic states. rev-vdW-DF2's also tested for a magnet, and the other methods have spin only where it found one. Wavenumbers are with the slab held still, so by the reduced mass the stretch of a bond to one of its atoms is too low, by up to about half where that atom is much the lighter. Reactants and products are each at their lowest found, and apart, from runs that aren't among those timed here. Atoms count as bonded within 1.22 times the sum of their covalent radii plus 0.1 Å, and hollows of different stacking aren't told apart.", "search": "The learned potential PET-MAD began 18 scans and 40 guesses with the bonds half made, and refined the lowest, which it also tried at 24 other places. Another learned potential climbed from 32 copies of the lowest tops. DFT tried 2 of the lowest paths, and a lower one may exist. Moves between sites and conformers are taken to be faster than the step. One calculator jumped between all these structures, which is the likely cause of any warning on its trajectory's energy.", "known_errors": ["Against 15 barriers of small molecules on Ru, Rh, Ir and NiAl, derived from measurements (three are those of functionals that match molecular beams, one of them RPBE), the mean absolute error was 0.41 eV (46% of the mean size) in rev-vdW-DF2, 0.50 (55%) in r²SCAN+rVV10, 0.35 (39%) in optB88-vdW and 0.16 (18%) in RPBE. On average rev-vdW-DF2 put the 7 from the gas 0.56 eV (77%) too low, the 5 splittings on the surface 0.29 eV (31%) too low and the 3 recombinations 0.28 eV (22%) too high. In rev-vdW-DF2, 29 differences between them of over 0.2 eV (0.87 on average) were 58% off, and 86% had the right sign. So rev-vdW-DF2 missed our pass mark (0.2 eV and 25%, with differences under 50% off and 85% right in sign). RPBE met it. Trends between faces are barely tested. No measured case had a halogen, a precursor or a large ligand, or was on Mo or a silicide.", "In all 26 whole reactions that were checked against tabulated enthalpies (of metal halides, carbonyls and RuO₄), all four methods put the way from the gaseous precursor to the film too far uphill, by a mean 1.6 to 1.9 eV a molecule (47% to 57% of the mean size). Their spread doesn't show this error, and how it's shared among the steps is unknown.", "A random 162 steps were searched again on PET-MAD alone, about three times as hard and from another seed. In rev-vdW-DF2 its top was over 0.1 eV lower (about 14% of a typical barrier) in 24, and that much higher in 11. Only 10 of the lower ones were converged saddles that lead to the products, and those were at most 0.5 eV lower.", "As a test of the program alone, VASP made r²SCAN+rVV10 single points on the same structures for 1099 steps of smaller fragments without spin. Its barriers differed from our DFT code's by a mean 0.004 eV (0.6% of their mean size), and by at most 0.03."], "outcome": "In DFT a rough band between a minimum of the reactants and one of the products showed no saddle above both, so the top is the highest minimum on it.", "top_above_the_reactants_eV": {"rev-vdW-DF2": 1.03, "r²SCAN+rVV10": 1.23, "optB88-vdW": 1.02, "RPBE": 1.13, "range": "0.21 eV, 19% of their mean size (0.21 eV without RPBE)"}, "reaction_energy_eV": {"rev-vdW-DF2": 0.95, "r²SCAN+rVV10": 1.12, "optB88-vdW": 0.94, "RPBE": 0.99, "range": "0.18 eV, 18% of their mean size (0.18 eV without RPBE)", "signs": "agree"}, "rates": {"about": "By transition-state theory, at kT/h over the highest in free energy of the top and the two sides, with no tunnelling, diffusion or count of equivalent paths. Where two fragments meet, a constant is per site, and is to be multiplied by both coverages. The adsorbate's atoms vibrate harmonically on a rigid slab, with imaginary modes and those under 50 cm⁻¹ raised to that, which understates the entropy of what is loosely bound.", "°C": [200, 300, 400], "forward": {"rev-vdW-DF2_zero_point_change_to_the_top_eV": 0.0, "rev-vdW-DF2_prefactor_over_the_top_at_300_°C_per_s": "1.6e+13", "log10_rate_constant_per_s": {"rev-vdW-DF2": [2.2, 4.2, 5.6], "r²SCAN+rVV10": [0.0, 2.4, 4.1], "optB88-vdW": [2.3, 4.2, 5.6], "RPBE": [1.1, 3.3, 4.8], "range": [2.3, 1.8, 1.5], "range_without_RPBE": [2.3, 1.8, 1.5]}}, "backward": {"rev-vdW-DF2_zero_point_change_to_the_top_eV": 0.0, "rev-vdW-DF2_prefactor_over_the_top_at_300_°C_per_s": "1.5e+13", "log10_rate_constant_per_s": {"rev-vdW-DF2": [12.3, 12.5, 12.7], "r²SCAN+rVV10": [11.9, 12.2, 12.4], "optB88-vdW": [12.3, 12.5, 12.7], "RPBE": [11.5, 11.9, 12.2], "range": [0.8, 0.6, 0.5], "range_without_RPBE": [0.4, 0.3, 0.3]}}}, "in_rev-vdW-DF2": {"apart": {"TiNI*": "Ti to 1 N and 4 Ti; I to 1 Ti; N to 1 Ti", "TiN*": "Ti to 1 N and 4 Ti; N to 1 Ti", "I*": "I to 1 Ti"}, "along_the_path": {"before": {"eV_against_the_top_on_the_structures_mesh": -0.93, "parting_Ti1–I2_Å": 2.72, "bonded": "Ti to 1 N and 4 Ti; I to 1 Ti; N to 1 Ti"}, "top": {"eV_against_the_top_on_the_structures_mesh": 0.0, "parting_Ti1–I2_Å": 4.62, "bonded": "Ti to 1 N and 4 Ti; I to 1 Ti; N to 1 Ti"}, "after": {"eV_against_the_top_on_the_structures_mesh": 0.0, "parting_Ti1–I2_Å": 4.62, "bonded": "Ti to 1 N and 4 Ti; I to 1 Ti; N to 1 Ti"}}, "at_the_top": {"bonds_to_the_slab_Å": {"Ti1–N(s)": [1.93], "Ti1–Ti(s)": [2.74, 3.0, 3.04, 3.13], "I2–Ti(s)": [2.79], "N3–Ti(s)": [1.88]}, "own_bonds_Å": {"Ti1–N3": 1.72}, "bader_charge_e": -0.64, "bader_charges_e": {"Ti1": 1.13, "I2": -0.6, "N3": -1.16}, "work_function_eV": {"clean": 3.17, "with_it": 4.3}, "d_band_centre_of_the_bonded_atoms_when_clean_eV": 0.79, "largest_move_of_a_slab_atom_Å": 0.32, "wavenumbers_cm-1": "22 31 66 107 186 190 313 569 828", "structure_Å": "Ti1 0.00 0.00 1.96; I2 -1.06 -4.42 2.79; N3 -1.70 -0.28 2.01; Ti(s) -2.03 -0.37 0.16; Ti(s) 0.56 -2.11 -0.09; Ti(s) 2.28 0.49 -0.13; Ti(s) -0.29 2.22 -0.09; N(s) 0.13 0.06 0.04; Ti(s) -1.14 -4.53 0.01"}}, "run_times": ["a search for a fragment's poses with the learned potential PET-MAD (99 atoms): 434 s on 16 vCPUs (Intel Xeon).", "a search for a step's saddles with the learned potential PET-MAD (99 atoms): 1,134 s on 16 vCPUs (AMD EPYC).", "rev-vdW-DF2 search for a saddle and its ends in our DFT code, with the learned potential PET-MAD choosing the steps (99 atoms): 7,934 s on 16 vCPUs (Intel Xeon).", "rev-vdW-DF2 relaxation of a slab in our DFT code (96 atoms): 72 s on 16 vCPUs (Intel Xeon).", "rev-vdW-DF2 single point on a slab in our DFT code, with a search for lower electronic states, 3 runs (96 to 99 atoms): 50 to 504 s each on 16 vCPUs (AMD EPYC, Intel Xeon).", "r²SCAN+rVV10 single point on a slab in our DFT code, with a search for lower electronic states, 2 runs (96 to 99 atoms): 131 to 132 s each on 16 vCPUs (AMD EPYC).", "optB88-vdW single point on a slab in our DFT code, with a search for lower electronic states, 2 runs (96 to 99 atoms): 105 to 123 s each on 16 vCPUs (Intel Xeon).", "RPBE single point on a slab in our DFT code, with a search for lower electronic states, 2 runs (96 to 99 atoms): 46 to 47 s each on 16 vCPUs (AMD EPYC, Intel Xeon).", "searches for saddles and their ends with a learned potential, and not DFT (99 atoms): 11 s on one shared H100.", "rev-vdW-DF2 force constants of an adsorbate by finite differences in our DFT code (99 atoms): 428 s on 16 vCPUs (AMD EPYC)."]}